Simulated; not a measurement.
{"formula": "Ca4BiAsO", "space_group": "I4mm", "property": "elastic stiffness", "method": {"name": "r²SCAN, from the stresses under strains of about 1% with the atoms relaxed, at 0 K", "program": "dft", "known_error": "In our tests of r²SCAN on semiconductors and insulators without moments, the bulk modulus was typically 6% from the measured one (167 crystals), and the shear modulus 4%, mostly too high (57)."}, "notes": ["The constants are the independent ones, in Voigt's notation, with x along a and y in the plane of a and b.", "The first three moduli are a polycrystal's, as Hill's means of Reuss's and Voigt's bounds, and they give the sound speeds and the Debye temperature. The hydrostatic bulk modulus is a single crystal's, in the limit of zero pressure. The minimum conductivity is Cahill's estimate of what vibrations alone would carry in the same solid fully disordered, at high temperature, and isn't the crystal's.", "An elastically stable crystal can still have unstable vibrations.", "The values leave out spin–orbit coupling.", "The remaining notes are on the crystal's structure and ground state.", "Without spin–orbit coupling, the gap in r²SCAN of a compound of Pb, Bi or Po can be far wider than the real one, as it is in PbTe and Bi₂Te₃.", "With spin–orbit coupling a gap in r²SCAN is usually too narrow, so it needn't be nearer the real one than the gap without."], "values": {"bulk_modulus_GPa": 51.2, "shear_modulus_GPa": 37.4, "young_modulus_GPa": 90.2, "poisson_ratio": 0.21, "elastically_stable": true, "elastic_constants_GPa": {"C11": 110, "C12": 28.3, "C13": 24.9, "C33": 86.9, "C44": 34.3, "C66": 43.1}, "density_g_per_cm3": 4.39, "hydrostatic_bulk_modulus_GPa": 50.8, "bulk_modulus_bounds_GPa": [50.8, 51.6], "shear_modulus_bounds_GPa": [37.1, 37.7], "universal_anisotropy_index": 0.09, "bulk_over_shear_modulus": 1.37, "young_moduli_along_x_y_z_GPa": [99.0, 99.0, 78.0], "linear_compressibilities_along_x_y_z_per_TPa": [5.73, 5.73, 8.22], "longitudinal_sound_speed_km_per_s": 4.8, "transverse_sound_speed_km_per_s": 2.92, "mean_sound_speed_km_per_s": 3.22, "debye_temperature_K": 329, "minimum_lattice_thermal_conductivity_W_per_m_K": 0.69}, "structure": {"cell": {"a": 4.613, "c": 16.346}, "sites": [["Ca", "2a", 0, 0, 0], ["Ca", "2a", 0, 0, 0.348], ["Ca", "4b", 0, 0.5, 0.1556], ["Bi", "2a", 0, 0, 0.8023], ["As", "2a", 0, 0, 0.5283], ["O", "2a", 0, 0, 0.142]], "relaxed_in": "r²SCAN", "starting_structure": "a calculated one from the Open Quantum Materials Database"}, "ground_state": {"method": "r²SCAN", "program": "dft", "energy_above_hull_meV_per_atom": 2, "magnetic_order": "none"}, "run_times": {"this_property": ["r²SCAN relaxation in a fixed cell for the elastic constants, 5 runs (7 atoms, 100 k-points): from 14 s (2 steps) to 38 s (4 steps) on 4 vCPUs (AMD EPYC), summing to 2.5 min."]}}